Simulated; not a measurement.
{"formula": "Bi4SnTe7", "space_group": "P-3m1", "property": "Seebeck coefficient against doping and temperature", "of": {"carriers": "holes"}, "method": {"name": "Boltzmann equation at a constant relaxation time, on HSE06's bands with spin–orbit coupling, as our own script fitted them to its levels and r²SCAN's", "program": "The DFT code and BoltzTraP2 26.3.1", "known_error": "In our tests on five undoped semimetals at 300 K, it had the wrong sign in two, and missed the measured coefficients by 8 to 79 μV/K, while it gave another, Fe₂VAl, a false gap of about 1 eV. In later tests with the DFT code on ScAs and WSi₂, whose bands overlap by over 1 eV, it had the right signs, and missed their small coefficients by up to 7 μV/K. In our tests on 16 doped crystals with gaps under 1 eV in r²SCAN, it missed 66 measured coefficients by 20 μV/K in the median, and nine in ten by under 70. Our checks add no k-points between the lines that a note describes, so a value can occasionally be off by several times what they show, above all where many bands cross near an edge, as in a supercell."}, "notes": ["Each mass is that of one parabolic band with as many holes and the same conductivity or Seebeck coefficient. Those are of the holes alone, and count the undoped crystal's own among them. The Seebeck mass is null where no such band was found.", "The values without an axis are for grains of all orientations side by side.", "While one sign of carrier conducts, the coefficient depends on how the relaxation time changes with energy, and not on its length. The second set of values has scattering in proportion to the density of states, which in doped crystals missed measurements by more, nearly always falling short, and sometimes had the wrong sign.", "The highest power factor is sought among the dopings of 10¹⁷ to 10²¹ per cm³ that give the coefficient the carriers' own sign, and leave the Fermi level within 0.5 eV of the gap.", "Doping only moves the Fermi level in the static crystal's bands, which is crude at 10²¹ per cm³. Phonon drag and polarons are left out, and whether the crystal can be so doped or so heated isn't calculated.", "The remaining notes are on the crystal's structure and ground state.", "Without spin–orbit coupling, the gap in r²SCAN+rVV10 of a compound of Pb, Bi or Po can be far wider than the real one, as it is in PbTe and Bi₂Te₃.", "With spin–orbit coupling a gap in r²SCAN+rVV10 is usually too narrow, so it needn't be nearer the real one than the gap without."], "caution": "Some of these results are doubtful; see the notes after them.", "structure": {"cell": {"a": 4.407, "c": 24.574}, "sites": [["Bi", "2d", "1/3", "2/3", 0.159], ["Bi", "2d", "1/3", "2/3", 0.4172], ["Sn", "1a", 0, 0, 0], ["Te", "1b", 0, 0, 0.5], ["Te", "2c", 0, 0, 0.2281], ["Te", "2d", "1/3", "2/3", 0.6523], ["Te", "2d", "1/3", "2/3", 0.9246]], "relaxed_in": "r²SCAN+rVV10", "starting_structure": "a calculated one from the Materials Project"}, "values": {"net_doping_per_cm3": [1e+18, 1e+19, 1e+20, 1e+21], "seebeck_coefficient_microvolt_per_K": {"300 K": [115, 235, 113, -5], "600 K": [20, 59, 149, 38], "900 K": [-19, -6, 91, 76]}, "seebeck_coefficient_with_scattering_by_density_of_states_microvolt_per_K": {"300 K": [-92, 53, 44, null], "600 K": [-84, -80, 2, -14], "900 K": [-84, -84, -70, -16]}, "seebeck_coefficient_by_axis_microvolt_per_K": {"a": {"300 K": [78, 223, 112, null], "600 K": [-10, 28, 141, 38], "900 K": [-42, -30, 68, 73]}, "c": {"300 K": [348, 279, 117, null], "600 K": [266, 264, 177, null], "900 K": [198, 204, 200, null]}}, "conductivity_over_relaxation_time_1e18_per_ohm_m_s": {"300 K": [0.82, 1.6, 10, null], "600 K": [3.1, 3.2, 6.7, null], "900 K": [5.8, 5.8, 6.6, 20]}, "conductivity_over_relaxation_time_by_axis_1e18_per_ohm_m_s": {"a": {"300 K": [1.1, 1.9, 12, null], "600 K": [4.2, 4.1, 7.9, 25], "900 K": [7.9, 7.7, 8.2, 24]}, "c": {"300 K": [0.34, 0.99, 7.1, null], "600 K": [1.0, 1.2, 4.4, null], "900 K": [1.7, 1.8, 3.4, null]}}, "undoped_seebeck_coefficient_microvolt_per_K": {"300 K": 77, "600 K": 15, "900 K": -20}, "undoped_seebeck_coefficient_with_scattering_by_density_of_states_microvolt_per_K": {"300 K": -106, "600 K": -84, "900 K": -83}, "undoped_seebeck_coefficient_by_axis_microvolt_per_K": {"a": {"300 K": 39, "600 K": -14, "900 K": -43}, "c": {"300 K": 353, "600 K": 266, "900 K": 197}}, "undoped_conductivity_over_relaxation_time_1e18_per_ohm_m_s": {"300 K": 0.8, "600 K": 3.1, "900 K": 5.8}, "undoped_conductivity_over_relaxation_time_by_axis_1e18_per_ohm_m_s": {"a": {"300 K": 1.1, "600 K": 4.2, "900 K": 7.9}, "c": {"300 K": 0.29, "600 K": 0.98, "900 K": 1.7}}, "undoped_carriers_of_each_sign_per_cm3": {"300 K": 2.9e+18, "600 K": 1.8e+19, "900 K": 4.6e+19}, "fermi_level_below_the_valence_band_top_eV": {"300 K": [-0.04, -0.01, 0.06, 0.21], "600 K": [-0.08, -0.07, 0.02, 0.2], "900 K": [-0.12, -0.11, -0.04, 0.18]}, "conductivity_mass_in_electron_masses": {"300 K": [0.2, 0.21, 0.27, null], "600 K": [0.39, 0.4, 0.46, null], "900 K": [0.65, 0.66, 0.71, 1.4]}, "seebeck_mass_in_electron_masses": {"300 K": [0.9, 0.91, 0.91, null], "600 K": [0.9, 0.9, 0.87, 0.63], "900 K": [0.92, 0.92, 0.91, 0.93]}, "highest_power_factor_over_relaxation_time_1e10_W_per_m_K2_s": {"300 K": null, "600 K": null, "900 K": 15}, "doping_at_that_power_factor_per_cm3": {"300 K": null, "600 K": null, "900 K": 4e+20}, "seebeck_coefficient_at_that_power_factor_microvolt_per_K": {"300 K": null, "600 K": null, "900 K": 109}, "gap_of_these_bands_eV": 0.06}, "ground_state": {"method": "r²SCAN+rVV10", "program": "dft", "energy_above_hull_meV_per_atom": 1, "magnetic_order": "none"}, "notes_on_the_results": {"notes": ["The bands are r²SCAN's, corrected by a fit to HSE06's own levels at 34 k-points. Near the edges the fit misses a point that is left out of it by about 5 meV, on average.", "The bands have a gap of 0.06 eV. A narrow gap or an overlap can change much with the method, and these results with it. HSE06 was made self-consistent on a thin k-mesh, which can widen a narrow gap by about 0.05 eV.", "The sums count the calculated bands' states within 1.2 eV of the band edges, with BoltzTraP2's limit on the Fermi function's argument (fd._FD_XMAX) set to 60. For the second set, our script finds the mean squared velocity at each energy in bins of 0.005 meV, on up to eight randomly shifted k-meshes.", "BoltzTraP2 interpolated the bands from 961 k-points that symmetry leaves distinct, and misses further points near the edges by about 1 meV. The crystal's lattice planes lie up to 24.6 Å apart, so each k-point near a band edge was put on a line of 16 across the zone, at right angles to those planes. As a check, the sums were repeated with lines of half as many, and with a Fourier series that is smoother from one line to the next, and on a coarser mesh of the interpolated bands, each time with other random shifts. That changes the given tables of Seebeck coefficients and conductivities by 5% or less, with a coefficient's size taken as at least 86 μV/K and at most 500. Any that it changes by over 5%, or doesn't give, is null, as is an axis's coefficient wherever its conductivity is. So is any mass or power factor that rests on one, or itself changes by over 10%, or whose best doping isn't settled.", "The undoped crystal's own electrons and holes change the coefficient by 10 μV/K or more up to 10¹⁹ per cm³ at 300 K, up to 10²⁰ at 600 K and up to 10²⁰ at 900 K, and the second set's often at heavier doping and lower temperature too. Those values, of which some even have their sign reversed, hang on the gap, and on giving electrons and holes the same relaxation time.", "The undoped values hang on the gap, and the coefficient above all on the assumption that electrons and holes have the same relaxation time. At 300 and 600 K the two sets disagree even in its sign, so the bands alone don't settle it."]}, "run_times": {"this_property": ["r²SCAN single point, 2 runs (12 atoms): 9 s (25 k-points) and 14 s (144 k-points) on 4 vCPUs (AMD EPYC).", "r²SCAN single point with band energies (12 atoms, 98 k-points, bands at 39 k-points): 11 s on 16 vCPUs (AMD EPYC).", "r²SCAN single point with band energies (12 atoms, 98 k-points, bands at 3 k-points): 14 s on 4 vCPUs (AMD EPYC).", "r²SCAN+SOC single point with band energies, 17 runs (12 atoms, 98 k-points): from 19 s (bands at 4 k-points) to 3.8 min (bands at 75 k-points) on 16 vCPUs, summing to 27 min.", "Gaussian-process model of a hybrid's correction to the bands, 3 runs: 1 to 2 s each on 4 vCPUs (AMD EPYC), summing to 4 s.", "HSE06+SOC single point with band energies, 5 runs (12 atoms, 16 k-points, bands at 6 k-points, light settings): 4.6 to 5.5 min each on 32 vCPUs (AMD EPYC), summing to 25 min.", "BoltzTraP2, band interpolation and Boltzmann transport, 4 runs (12 atoms, 11 bands): from 27 s (485 irreducible k-points) to 70 s (961 irreducible k-points) on 4 vCPUs (AMD EPYC), summing to 3.5 min.", "Together these used 21 vCPU-hours."]}}